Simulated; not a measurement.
{"material": "amorphous HfO₂ on InSb", "family": "amorphous insulators on silicon, germanium and other cubic channels", "design": {"channel": "InSb", "host": "Hf", "guest": null, "share": 0.2, "nitrogen": 0}, "what": "one periodic stack of amorphous HfO₂ and InSb(001), with two interfaces", "formula": "Hf58In48O128Sb40", "method": "A stack is periodic, with two abrupt interfaces on InSb(001), and has no native oxide, interlayer, hydrogen or fixed charge. Both of the channel's faces end in In. The insulator has just enough extra anions to take the electrons of the faces' cut bonds. The insulator was melted and quenched between the faces by the learned potential PET-MAD, with every mass set to 25 u, under restraints that keep the channel whole, its back bonds free of anions, the anions apart and the film unpolarised. Then r²SCAN relaxed it for up to about eight steps at one k-point, with the channel's inner planes held, and lined up the two sides by the potentials at their atoms. The insulator's edges are medians over 6 cells of the glass alone, which PET-MAD quenched and r²SCAN relaxed. They are from PBE0 with 1/ε∞ of exact exchange, in one snapshot of PET-MAD's zero-point and 300 K vibrations. The channel's edges are HSE06's at r²SCAN's lattice, with the valence edge raised as spin–orbit coupling raises r²SCAN's. The code is our DFT code, but for the channel's lattice and spin–orbit shift and the glass's ε∞, which are VASP's.", "check_against_measurements": {"summary": "This method failed its check, against internal photoemission from one group on 12 channels and photoemission from seven groups on silicon. Between channels, a change in the insulator's conduction edge over the channel's valence edge was 0.68 eV off (root mean square), where 0.5 was allowed and predicting no change gives 0.70. A change of insulator was 0.69 eV off for electrons, against 0.64, and 0.87 for holes, against 0.92. Without silica, both were about twice as far off as predicting no change. Against internal photoemission, the conduction edges of insulators other than silica lay 0.5 eV too low on silicon, on average, and 0.5 eV too high on germanium. Barriers for holes were 0.7 eV too high on average, and Al₂O₃'s and HfO₂'s on silicon 0.9 to 2.3 eV too high. Nine of the alloy channels weren't compared, SiGe among them. The channel's gap, which the barrier for electrons subtracts, is unchecked, as are the density, the permittivity and the bonds.", "properties": {}}, "caveats": ["The potential feels no long-range field, and it sets where the ions near the interface end up, and so the interface's dipole. Melting eight pairs again in r²SCAN moved their mean barriers by up to 0.7 eV, and the standard errors leave that out.", "A stack has a gap if r²SCAN gives it over 0.3 eV at its one k-point. The others are averaged in, and the mean is unsound if they are the majority.", "By our own rule, a cell is partly crystallised if its cations' strongest Bragg peak is over half a perfect crystal's. Glassy ones have 0.15 to 0.4 of it, and some lie between.", "The hybrid's gaps of these glasses can miss those of real films by about 2 eV either way. Silica's is 9.9 eV against a measured 8.9 (Afanas'ev and Stesmans, 2000)."], "caution": "Some of these results are doubtful; see the notes after them.", "this_stack": {"electron_barrier_ev": 3.4, "hole_barrier_ev": 2.817, "r2scan_gap_at_one_k_point_ev": 1.077}, "mean_of_all_stacks": {"electron_barrier_ev": 3.349, "hole_barrier_ev": 2.868, "percent_with_a_gap": 100.0}, "partly_crystallised": false, "strongest_bragg_peak_of_the_cations": 0.175, "mean_atom_of_the_channel_faces": {"bonds_to_insulator_anions": 2.375, "bonds_to_insulator_cations": 0.125, "bonds_along_the_face": 0.0, "share_with_under_four_bonds": 0.125}, "largest_force_left_ev_angstrom": 0.124, "quench_ps": 13.8, "structure_from_learned_potential": {"lattice_angstrom": [[13.113, 0.0, 0.0], [0.0, 13.113, 0.0], [0.0, 0.0, 32.41]], "sites_fractional": [["In", 0.9455, 0.0087, 0.5218], ["In", 0.2247, 0.2214, 0.497], ["In", 0.0088, 0.5364, 0.5019], ["In", 0.2251, 0.7515, 0.5038], ["In", 0.4634, 0.958, 0.5081], ["In", 0.7319, 0.2331, 0.4734], ["In", 0.4597, 0.5277, 0.5235], ["In", 0.7742, 0.7795, 0.5037], ["Sb", 0.1173, 0.378, 0.4569], ["Sb", 0.3756, 0.1113, 0.4551], ["Sb", 0.104, 0.8946, 0.4623], ["Sb", 0.3712, 0.6307, 0.4552], ["Sb", 0.6069, 0.3947, 0.4577], ["Sb", 0.8942, 0.1156, 0.4488], ["Sb", 0.6217, 0.8776, 0.4566], ["Sb", 0.8666, 0.6316, 0.4523], ["In", 0.008, 0.2559, 0.4018], ["In", 0.2414, 0.992, 0.4056], ["In", 0.0059, 0.7571, 0.406], ["In", 0.2512, 0.4991, 0.4058], ["In", 0.503, 0.2541, 0.4053], ["In", 0.7487, 0.9977, 0.4039], ["In", 0.5026, 0.7479, 0.405], ["In", 0.7414, 0.4919, 0.4036], ["Sb", 0.125, 0.125, 0.354], ["Sb", 0.375, 0.375, 0.354], ["Sb", 0.125, 0.625, 0.354], ["Sb", 0.375, 0.875, 0.354], ["Sb", 0.625, 0.125, 0.354], ["Sb", 0.875, 0.375, 0.354], ["Sb", 0.625, 0.625, 0.354], ["Sb", 0.875, 0.875, 0.354], ["In", 0.0, 0.0, 0.3034], ["In", 0.25, 0.25, 0.3034], ["In", 0.0, 0.5, 0.3034], ["In", 0.25, 0.75, 0.3034], ["In", 0.5, 0.0, 0.3034], ["In", 0.75, 0.25, 0.3034], ["In", 0.5, 0.5, 0.3034], ["In", 0.75, 0.75, 0.3034], ["Sb", 0.125, 0.375, 0.2529], ["Sb", 0.375, 0.125, 0.2529], ["Sb", 0.125, 0.875, 0.2529], ["Sb", 0.375, 0.625, 0.2529], ["Sb", 0.625, 0.375, 0.2529], ["Sb", 0.875, 0.125, 0.2529], ["Sb", 0.625, 0.875, 0.2529], ["Sb", 0.875, 0.625, 0.2529], ["In", 0.0, 0.25, 0.2023], ["In", 0.25, 0.0, 0.2023], ["In", 0.0, 0.75, 0.2023], ["In", 0.25, 0.5, 0.2023], ["In", 0.5, 0.25, 0.2023], ["In", 0.75, 0.0, 0.2023], ["In", 0.5, 0.75, 0.2023], ["In", 0.75, 0.5, 0.2023], ["Sb", 0.125, 0.125, 0.1517], ["Sb", 0.375, 0.375, 0.1517], ["Sb", 0.125, 0.625, 0.1517], ["Sb", 0.375, 0.875, 0.1517], ["Sb", 0.625, 0.125, 0.1517], ["Sb", 0.875, 0.375, 0.1517], ["Sb", 0.625, 0.625, 0.1517], ["Sb", 0.875, 0.875, 0.1517], ["In", 0.0004, 0.0002, 0.1011], ["In", 0.2471, 0.2552, 0.1018], ["In", 0.0013, 0.5006, 0.101], ["In", 0.2497, 0.748, 0.1035], ["In", 0.4979, 0.0044, 0.1032], ["In", 0.7445, 0.2582, 0.0978], ["In", 0.5018, 0.4975, 0.0971], ["In", 0.7605, 0.7422, 0.1013], ["Sb", 0.1291, 0.3819, 0.0508], ["Sb", 0.3768, 0.1278, 0.0517], ["Sb", 0.112, 0.8556, 0.0546], ["Sb", 0.3781, 0.6385, 0.0523], ["Sb", 0.6201, 0.3738, 0.0412], ["Sb", 0.878, 0.129, 0.0515], ["Sb", 0.6358, 0.8823, 0.0578], ["Sb", 0.8697, 0.6135, 0.0438], ["In", 0.972, 0.2819, 0.0021], ["In", 0.2687, 0.9656, 0.0174], ["In", 0.0206, 0.7089, 0.9939], ["In", 0.2704, 0.5006, 0.0005], ["In", 0.5243, 0.1952, 0.9946], ["In", 0.7378, 0.0092, 0.0031], ["In", 0.5078, 0.7769, 0.0058], ["In", 0.7132, 0.534, 0.987], ["Hf", 0.5361, 0.5035, 0.6866], ["O", 0.9662, 0.5975, 0.733], ["O", 0.5599, 0.3222, 0.7551], ["O", 0.7978, 0.1567, 0.6388], ["O", 0.7876, 0.4329, 0.8645], ["O", 0.0129, 0.5542, 0.6598], ["O", 0.9185, 0.8124, 0.8632], ["O", 0.9178, 0.7144, 0.6222], ["Hf", 0.4924, 0.5798, 0.9431], ["Hf", 0.1038, 0.7254, 0.8186], ["Hf", 0.1837, 0.5595, 0.5685], ["O", 0.5875, 0.6593, 0.6772], ["O", 0.7738, 0.781, 0.9324], ["O", 0.5339, 0.6388, 0.5625], ["O", 0.5653, 0.859, 0.9506], ["O", 0.2091, 0.3911, 0.8716], ["O", 0.9025, 0.0304, 0.8429], ["O", 0.0035, 0.6316, 0.9323], ["O", 0.8695, 0.4003, 0.6236], ["O", 0.1014, 0.2336, 0.9671], ["O", 0.5958, 0.3658, 0.8422], ["O", 0.412, 0.4824, 0.9734], ["Hf", 0.3402, 0.4539, 0.8492], ["Hf", 0.7379, 0.2867, 0.847], ["O", 0.2152, 0.5166, 0.716], ["O", 0.3565, 0.7243, 0.7282], ["O", 0.2901, 0.2202, 0.7109], ["O", 0.0418, 0.0455, 0.5708], ["O", 0.5833, 0.447, 0.6343], ["O", 0.2042, 0.4125, 0.5602], ["O", 0.0362, 0.2811, 0.8143], ["Hf", 0.3984, 0.155, 0.9015], ["O", 0.0137, 0.5393, 0.5675], ["O", 0.6392, 0.5552, 0.8168], ["O", 0.0113, 0.4528, 0.777], ["Hf", 0.3127, 0.5758, 0.7624], ["O", 0.9983, 0.4053, 0.9594], ["O", 0.1238, 0.9824, 0.8873], ["O", 0.4617, 0.5505, 0.7424], ["Hf", 0.4446, 0.2454, 0.7132], ["Hf", 0.8149, 0.9502, 0.7255], ["O", 0.7032, 0.2825, 0.6872], ["Hf", 0.1376, 0.216, 0.6816], ["O", 0.6538, 0.5021, 0.7303], ["O", 0.8472, 0.0978, 0.5627], ["Hf", 0.2387, 0.921, 0.8553], ["O", 0.4107, 0.59, 0.816], ["Hf", 0.6516, 0.6636, 0.6026], ["O", 0.1619, 0.7226, 0.9597], ["Hf", 0.2965, 0.0799, 0.7439], ["Hf", 0.7692, 0.1728, 0.9312], ["Hf", 0.2959, 0.4757, 0.6618], ["Hf", 0.4091, 0.731, 0.5769], ["O", 0.1933, 0.3575, 0.6506], ["O", 0.174, 0.9128, 0.6324], ["O", 0.1653, 0.8646, 0.8047], ["O", 0.1517, 0.6054, 0.5094], ["Hf", 0.1188, 0.1116, 0.9293], ["Hf", 0.716, 0.2303, 0.7484], ["O", 0.7903, 0.0118, 0.9422], ["O", 0.0687, 0.3185, 0.721], ["O", 0.3067, 0.9998, 0.802], ["O", 0.086, 0.5874, 0.8501], ["O", 0.2316, 0.4816, 0.8014], ["O", 0.4137, 0.3007, 0.868], ["O", 0.2578, 0.1666, 0.9183], ["Hf", 0.4439, 0.735, 0.6782], ["O", 0.8, 0.6628, 0.8567], ["Hf", 0.8798, 0.4098, 0.9186], ["O", 0.2818, 0.8623, 0.9132], ["O", 0.0836, 0.2243, 0.8873], ["O", 0.5423, 0.0385, 0.6382], ["O", 0.7623, 0.0758, 0.7573], ["O", 0.725, 0.7527, 0.5635], ["Hf", 0.6455, 0.8193, 0.9015], ["O", 0.3833, 0.88, 0.989], ["O", 0.1367, 0.7713, 0.8779], ["O", 0.3367, 0.6012, 0.5586], ["O", 0.6199, 0.4869, 0.9264], ["O", 0.493, 0.2238, 0.6537], ["O", 0.238, 0.1693, 0.6328], ["O", 0.8061, 0.6039, 0.6855], ["O", 0.7622, 0.5695, 0.5959], ["Hf", 0.9059, 0.5409, 0.6126], ["O", 0.901, 0.949, 0.6306], ["O", 0.5208, 0.4018, 0.5473], ["O", 0.239, 0.9246, 0.7248], ["O", 0.7192, 0.7825, 0.6431], ["O", 0.8343, 0.2971, 0.9623], ["Hf", 0.7161, 0.7242, 0.7085], ["O", 0.4561, 0.4985, 0.888], ["Hf", 0.9341, 0.092, 0.6174], ["Hf", 0.2999, 0.8362, 0.7684], ["O", 0.8672, 0.222, 0.7246], ["Hf", 0.8835, 0.9504, 0.8975], ["Hf", 0.6141, 0.9041, 0.639], ["O", 0.3247, 0.014, 0.5849], ["O", 0.3523, 0.8122, 0.8329], ["O", 0.417, 0.3954, 0.6947], ["Hf", 0.8435, 0.7662, 0.8082], ["Hf", 0.5548, 0.9778, 0.7329], ["Hf", 0.4122, 0.6917, 0.8639], ["O", 0.9783, 0.7431, 0.7881], ["Hf", 0.4243, 0.9162, 0.93], ["O", 0.4122, 0.5841, 0.6619], ["O", 0.7739, 0.6667, 0.7644], ["O", 0.6756, 0.115, 0.5065], ["O", 0.1875, 0.4931, 0.9435], ["Hf", 0.9552, 0.6955, 0.6854], ["O", 0.8095, 0.5524, 0.9301], ["O", 0.2865, 0.6069, 0.8763], ["Hf", 0.7451, 0.0364, 0.8192], ["O", 0.8123, 0.9036, 0.7867], ["Hf", 0.2591, 0.2994, 0.5956], ["O", 0.5883, 0.6802, 0.8838], ["O", 0.0856, 0.7798, 0.6809], ["O", 0.3979, 0.2354, 0.577], ["Hf", 0.8579, 0.2944, 0.6662], ["O", 0.8678, 0.2664, 0.8877], ["Hf", 0.1013, 0.9554, 0.6926], ["O", 0.3858, 0.8265, 0.5317], ["Hf", 0.0535, 0.4782, 0.7136], ["Hf", 0.1334, 0.8623, 0.9336], ["Hf", 0.6893, 0.0905, 0.5643], ["O", 0.528, 0.0384, 0.5566], ["O", 0.9592, 0.0875, 0.9146], ["O", 0.3602, 0.0063, 0.8781], ["O", 0.7367, 0.9151, 0.8661], ["O", 0.7877, 0.3762, 0.773], ["O", 0.6702, 0.2816, 0.9075], ["O", 0.1944, 0.1876, 0.5565], ["O", 0.1602, 0.9905, 0.9679], ["O", 0.4873, 0.1223, 0.8481], ["O", 0.6202, 0.2054, 0.5959], ["O", 0.4203, 0.3955, 0.801], ["O", 0.5132, 0.8796, 0.8733], ["O", 0.5986, 0.9955, 0.7971], ["O", 0.3386, 0.7672, 0.6336], ["O", 0.3702, 0.4035, 0.614], ["O", 0.1872, 0.7381, 0.5714], ["O", 0.989, 0.2274, 0.6475], ["Hf", 0.8861, 0.7065, 0.9076], ["Hf", 0.1809, 0.0524, 0.5992], ["Hf", 0.9602, 0.1755, 0.855], ["O", 0.2221, 0.6907, 0.7811], ["Hf", 0.117, 0.3538, 0.9232], ["O", 0.42, 0.0552, 0.7122], ["O", 0.4033, 0.183, 0.773], ["Hf", 0.0946, 0.4329, 0.8289], ["O", 0.0112, 0.4191, 0.8835], ["O", 0.4544, 0.0604, 0.9456], ["Hf", 0.4622, 0.9739, 0.827], ["O", 0.8812, 0.8677, 0.5398], ["O", 0.6669, 0.1419, 0.9775], ["O", 0.419, 0.7055, 0.9262], ["O", 0.1479, 0.0932, 0.7217], ["O", 0.6711, 0.8573, 0.7321], ["O", 0.6958, 0.9997, 0.6819], ["O", 0.739, 0.1283, 0.8712], ["Hf", 0.5128, 0.3396, 0.6011], ["Hf", 0.8357, 0.8367, 0.6001], ["O", 0.5912, 0.1416, 0.7211], ["O", 0.5113, 0.8711, 0.6873], ["O", 0.448, 0.8999, 0.7686], ["O", 0.5935, 0.6424, 0.9828], ["O", 0.901, 0.4155, 0.7089], ["O", 0.527, 0.7858, 0.6136], ["O", 0.9759, 0.8458, 0.9372], ["Hf", 0.9389, 0.3109, 0.7659], ["Hf", 0.1526, 0.6202, 0.909], ["Hf", 0.4962, 0.252, 0.8123], ["Hf", 0.4392, 0.1004, 0.5996], ["Hf", 0.187, 0.7601, 0.6312], ["Hf", 0.6949, 0.5565, 0.8719], ["O", 0.8524, 0.8002, 0.7051], ["O", 0.852, 0.2171, 0.8091], ["O", 0.6515, 0.1995, 0.8056], ["O", 0.0785, 0.069, 0.6501], ["O", 0.7064, 0.9498, 0.5919], ["Hf", 0.6451, 0.1524, 0.6601], ["O", 0.9637, 0.9687, 0.7159], ["Hf", 0.5384, 0.3627, 0.903], ["O", 0.2106, 0.5903, 0.6303], ["Hf", 0.55, 0.473, 0.7824], ["Hf", 0.8094, 0.5199, 0.7396], ["O", 0.4732, 0.2611, 0.9406]]}, "structure_after_r2scan": {"lattice_angstrom": [[13.113, 0.0, 0.0], [0.0, 13.113, 0.0], [0.0, 0.0, 32.41]], "sites_fractional": [["In", 0.9392, 0.0057, 0.5214], ["In", 0.2238, 0.2243, 0.4978], ["In", 0.008, 0.5329, 0.501], ["In", 0.2233, 0.7507, 0.5046], ["In", 0.457, 0.9564, 0.5088], ["In", 0.7293, 0.2353, 0.4758], ["In", 0.4557, 0.531, 0.5225], ["In", 0.7667, 0.7777, 0.5046], ["Sb", 0.1169, 0.3775, 0.4564], ["Sb", 0.3719, 0.1114, 0.4558], ["Sb", 0.1025, 0.8947, 0.4634], ["Sb", 0.3672, 0.6336, 0.4548], ["Sb", 0.6046, 0.3958, 0.4589], ["Sb", 0.8892, 0.1179, 0.4493], ["Sb", 0.618, 0.8794, 0.4573], ["Sb", 0.8639, 0.632, 0.4532], ["In", 0.0064, 0.2547, 0.4016], ["In", 0.2393, 0.9913, 0.4058], ["In", 0.0046, 0.7566, 0.4068], ["In", 0.2508, 0.499, 0.4052], ["In", 0.5021, 0.2526, 0.4062], ["In", 0.7466, 0.997, 0.4041], ["In", 0.5023, 0.748, 0.405], ["In", 0.7405, 0.4912, 0.4042], ["Sb", 0.125, 0.125, 0.354], ["Sb", 0.375, 0.375, 0.354], ["Sb", 0.125, 0.625, 0.354], ["Sb", 0.375, 0.875, 0.354], ["Sb", 0.625, 0.125, 0.354], ["Sb", 0.875, 0.375, 0.354], ["Sb", 0.625, 0.625, 0.354], ["Sb", 0.875, 0.875, 0.354], ["In", 0.0, 0.0, 0.3034], ["In", 0.25, 0.25, 0.3034], ["In", 0.0, 0.5, 0.3034], ["In", 0.25, 0.75, 0.3034], ["In", 0.5, 0.0, 0.3034], ["In", 0.75, 0.25, 0.3034], ["In", 0.5, 0.5, 0.3034], ["In", 0.75, 0.75, 0.3034], ["Sb", 0.125, 0.375, 0.2529], ["Sb", 0.375, 0.125, 0.2529], ["Sb", 0.125, 0.875, 0.2529], ["Sb", 0.375, 0.625, 0.2529], ["Sb", 0.625, 0.375, 0.2529], ["Sb", 0.875, 0.125, 0.2529], ["Sb", 0.625, 0.875, 0.2529], ["Sb", 0.875, 0.625, 0.2529], ["In", 0.0, 0.25, 0.2023], ["In", 0.25, 0.0, 0.2023], ["In", 0.0, 0.75, 0.2023], ["In", 0.25, 0.5, 0.2023], ["In", 0.5, 0.25, 0.2023], ["In", 0.75, 0.0, 0.2023], ["In", 0.5, 0.75, 0.2023], ["In", 0.75, 0.5, 0.2023], ["Sb", 0.125, 0.125, 0.1517], ["Sb", 0.375, 0.375, 0.1517], ["Sb", 0.125, 0.625, 0.1517], ["Sb", 0.375, 0.875, 0.1517], ["Sb", 0.625, 0.125, 0.1517], ["Sb", 0.875, 0.375, 0.1517], ["Sb", 0.625, 0.625, 0.1517], ["Sb", 0.875, 0.875, 0.1517], ["In", 0.9969, 0.003, 0.101], ["In", 0.245, 0.2567, 0.102], ["In", 0.9992, 0.5025, 0.1005], ["In", 0.2483, 0.7488, 0.1034], ["In", 0.4968, 0.0052, 0.1032], ["In", 0.7421, 0.2592, 0.0971], ["In", 0.5003, 0.4979, 0.0964], ["In", 0.7595, 0.7433, 0.101], ["Sb", 0.1244, 0.3804, 0.0504], ["Sb", 0.372, 0.127, 0.052], ["Sb", 0.1066, 0.8551, 0.055], ["Sb", 0.3735, 0.6378, 0.0509], ["Sb", 0.6156, 0.3728, 0.0396], ["Sb", 0.8728, 0.1271, 0.0502], ["Sb", 0.6319, 0.8805, 0.057], ["Sb", 0.8658, 0.6137, 0.0432], ["In", 0.9653, 0.2825, 0.0022], ["In", 0.2623, 0.9653, 0.0177], ["In", 0.012, 0.7151, 0.9932], ["In", 0.2631, 0.4993, 0.0003], ["In", 0.5162, 0.1876, 0.9925], ["In", 0.7329, 0.0072, 0.002], ["In", 0.5022, 0.7767, 0.0048], ["In", 0.7076, 0.5347, 0.9865], ["Hf", 0.5291, 0.5023, 0.6866], ["O", 0.9597, 0.5966, 0.733], ["O", 0.5512, 0.3218, 0.7547], ["O", 0.7891, 0.1543, 0.638], ["O", 0.7792, 0.4329, 0.8646], ["O", 0.0035, 0.5527, 0.6598], ["O", 0.9131, 0.8102, 0.8637], ["O", 0.91, 0.7126, 0.6223], ["Hf", 0.4853, 0.5787, 0.9432], ["Hf", 0.0958, 0.7271, 0.8194], ["Hf", 0.1792, 0.5564, 0.568], ["O", 0.5803, 0.6576, 0.6778], ["O", 0.7666, 0.7804, 0.9326], ["O", 0.5263, 0.6377, 0.5636], ["O", 0.5602, 0.8614, 0.9506], ["O", 0.2008, 0.391, 0.8713], ["O", 0.8979, 0.0292, 0.8428], ["O", 0.9966, 0.6325, 0.9331], ["O", 0.8635, 0.3998, 0.6237], ["O", 0.0939, 0.2334, 0.9669], ["O", 0.5882, 0.3663, 0.8416], ["O", 0.4051, 0.4815, 0.9734], ["Hf", 0.3321, 0.4547, 0.8494], ["Hf", 0.7312, 0.2873, 0.8462], ["O", 0.2084, 0.5158, 0.716], ["O", 0.3502, 0.7238, 0.7293], ["O", 0.2826, 0.2185, 0.7104], ["O", 0.0344, 0.0432, 0.5707], ["O", 0.574, 0.4483, 0.6333], ["O", 0.199, 0.4097, 0.559], ["O", 0.029, 0.2806, 0.8143], ["Hf", 0.3901, 0.1573, 0.9012], ["O", 0.0086, 0.5375, 0.5667], ["O", 0.632, 0.5565, 0.8163], ["O", 0.0031, 0.4517, 0.7768], ["Hf", 0.3049, 0.5768, 0.7625], ["O", 0.991, 0.4047, 0.959], ["O", 0.1153, 0.9812, 0.8879], ["O", 0.4538, 0.5493, 0.7422], ["Hf", 0.4364, 0.2442, 0.7127], ["Hf", 0.8081, 0.949, 0.7252], ["O", 0.695, 0.281, 0.6868], ["Hf", 0.1303, 0.2141, 0.6814], ["O", 0.6467, 0.502, 0.7303], ["O", 0.84, 0.0941, 0.5622], ["Hf", 0.2318, 0.9224, 0.8559], ["O", 0.4021, 0.5915, 0.8158], ["Hf", 0.6444, 0.6606, 0.6035], ["O", 0.1561, 0.7218, 0.9602], ["Hf", 0.289, 0.0789, 0.744], ["Hf", 0.7629, 0.1717, 0.9303], ["Hf", 0.2888, 0.4746, 0.662], ["Hf", 0.4005, 0.7284, 0.5781], ["O", 0.1858, 0.3567, 0.6504], ["O", 0.1675, 0.9112, 0.6325], ["O", 0.1584, 0.865, 0.8054], ["O", 0.1478, 0.6059, 0.5092], ["Hf", 0.1107, 0.111, 0.9297], ["Hf", 0.7076, 0.2292, 0.7482], ["O", 0.782, 0.0084, 0.9408], ["O", 0.0609, 0.3167, 0.7208], ["O", 0.2999, 0.0002, 0.8021], ["O", 0.0785, 0.5881, 0.8505], ["O", 0.2238, 0.4828, 0.8016], ["O", 0.4058, 0.3021, 0.8679], ["O", 0.2497, 0.1668, 0.9181], ["Hf", 0.4365, 0.7338, 0.6786], ["O", 0.7946, 0.6604, 0.8566], ["Hf", 0.8726, 0.4088, 0.9184], ["O", 0.2761, 0.8641, 0.9138], ["O", 0.0769, 0.2227, 0.887], ["O", 0.5358, 0.0368, 0.6373], ["O", 0.7527, 0.074, 0.7567], ["O", 0.7159, 0.7509, 0.564], ["Hf", 0.6391, 0.8203, 0.9014], ["O", 0.3784, 0.8824, 0.9892], ["O", 0.132, 0.7712, 0.8786], ["O", 0.331, 0.5976, 0.5582], ["O", 0.6137, 0.4866, 0.9263], ["O", 0.4832, 0.2214, 0.6529], ["O", 0.2307, 0.1681, 0.6326], ["O", 0.7983, 0.6035, 0.6863], ["O", 0.7561, 0.5683, 0.5955], ["Hf", 0.8998, 0.5399, 0.6115], ["O", 0.8926, 0.9472, 0.6309], ["O", 0.5107, 0.4012, 0.5462], ["O", 0.2309, 0.9232, 0.7255], ["O", 0.7112, 0.7809, 0.6434], ["O", 0.828, 0.2954, 0.9618], ["Hf", 0.7085, 0.7232, 0.7094], ["O", 0.4496, 0.5, 0.8877], ["Hf", 0.9263, 0.0899, 0.6171], ["Hf", 0.2925, 0.8356, 0.7692], ["O", 0.859, 0.2208, 0.7244], ["Hf", 0.8791, 0.9492, 0.8973], ["Hf", 0.6057, 0.9019, 0.6392], ["O", 0.3176, 0.0132, 0.5846], ["O", 0.3455, 0.8133, 0.8338], ["O", 0.4096, 0.3939, 0.6945], ["Hf", 0.8364, 0.7665, 0.8091], ["Hf", 0.5483, 0.9758, 0.7338], ["Hf", 0.405, 0.6911, 0.8641], ["O", 0.9701, 0.7418, 0.7886], ["Hf", 0.4186, 0.9185, 0.9302], ["O", 0.4049, 0.583, 0.6619], ["O", 0.768, 0.6665, 0.7651], ["O", 0.6684, 0.1161, 0.507], ["O", 0.1807, 0.4921, 0.9434], ["Hf", 0.9469, 0.6947, 0.6852], ["O", 0.8034, 0.5529, 0.93], ["O", 0.2797, 0.6066, 0.8768], ["Hf", 0.7399, 0.0344, 0.8187], ["O", 0.8082, 0.9036, 0.7861], ["Hf", 0.2523, 0.2984, 0.5957], ["O", 0.5819, 0.6813, 0.8837], ["O", 0.0768, 0.7795, 0.6808], ["O", 0.3908, 0.2347, 0.576], ["Hf", 0.8495, 0.2933, 0.666], ["O", 0.8604, 0.2665, 0.887], ["Hf", 0.0941, 0.954, 0.6922], ["O", 0.3813, 0.8231, 0.5322], ["Hf", 0.0458, 0.4769, 0.7131], ["Hf", 0.1285, 0.8614, 0.9342], ["Hf", 0.682, 0.0892, 0.5645], ["O", 0.5206, 0.0378, 0.5569], ["O", 0.9503, 0.0883, 0.9152], ["O", 0.354, 0.0074, 0.8784], ["O", 0.7321, 0.9118, 0.8647], ["O", 0.7792, 0.3747, 0.7733], ["O", 0.6629, 0.2799, 0.9065], ["O", 0.1871, 0.1861, 0.5564], ["O", 0.1542, 0.9904, 0.9684], ["O", 0.4788, 0.1242, 0.848], ["O", 0.6129, 0.2061, 0.5957], ["O", 0.4125, 0.3968, 0.8009], ["O", 0.5081, 0.8826, 0.8736], ["O", 0.5914, 0.9956, 0.7976], ["O", 0.3293, 0.7648, 0.6349], ["O", 0.3629, 0.4012, 0.6144], ["O", 0.1853, 0.7385, 0.5713], ["O", 0.9799, 0.2253, 0.6475], ["Hf", 0.8779, 0.7044, 0.9081], ["Hf", 0.1737, 0.0512, 0.5989], ["Hf", 0.9532, 0.1751, 0.8548], ["O", 0.2135, 0.691, 0.7818], ["Hf", 0.1093, 0.3528, 0.9228], ["O", 0.4121, 0.0529, 0.7127], ["O", 0.3951, 0.1833, 0.7726], ["Hf", 0.0869, 0.4338, 0.8287], ["O", 0.0032, 0.4182, 0.883], ["O", 0.4477, 0.0636, 0.946], ["Hf", 0.4552, 0.9746, 0.8272], ["O", 0.8734, 0.866, 0.5402], ["O", 0.6609, 0.139, 0.9767], ["O", 0.4133, 0.7059, 0.9266], ["O", 0.14, 0.0922, 0.7215], ["O", 0.6634, 0.8559, 0.7335], ["O", 0.6871, 0.9969, 0.682], ["O", 0.7346, 0.1266, 0.8704], ["Hf", 0.5054, 0.3391, 0.6001], ["Hf", 0.8269, 0.8355, 0.6003], ["O", 0.5825, 0.1411, 0.7206], ["O", 0.5049, 0.869, 0.6883], ["O", 0.4412, 0.8986, 0.7693], ["O", 0.5872, 0.6418, 0.9823], ["O", 0.8932, 0.4137, 0.7091], ["O", 0.5174, 0.7837, 0.6148], ["O", 0.9703, 0.8448, 0.9383], ["Hf", 0.9319, 0.3089, 0.7655], ["Hf", 0.1451, 0.6198, 0.9092], ["Hf", 0.4876, 0.2525, 0.8119], ["Hf", 0.4311, 0.1004, 0.5998], ["Hf", 0.1784, 0.7591, 0.631], ["Hf", 0.6871, 0.5569, 0.8713], ["O", 0.844, 0.7995, 0.7048], ["O", 0.8446, 0.215, 0.8085], ["O", 0.6433, 0.2001, 0.8053], ["O", 0.0714, 0.0676, 0.6497], ["O", 0.698, 0.9474, 0.5921], ["Hf", 0.6371, 0.1503, 0.6599], ["O", 0.9571, 0.968, 0.7157], ["Hf", 0.5323, 0.3628, 0.9024], ["O", 0.2025, 0.5877, 0.6295], ["Hf", 0.543, 0.4729, 0.7821], ["Hf", 0.8034, 0.5196, 0.7401], ["O", 0.4658, 0.2626, 0.9403]]}, "definitions": "The barrier for holes is the channel's valence edge less the insulator's, and that for electrons is the insulator's conduction edge less the channel's. By our own rule, the glass's valence edge passes over one filled level for every 20 anions, which in oxides usually puts it 0.2 to 0.7 eV under the highest, and with nitrogen can put it further. Its conduction edge passes over up to as many empty levels that are spread over fewer than ten atoms.", "notes_on_the_results": {"caveats": ["The channel has next to no gap in this calculation, and any that the real one has would lower the barrier for electrons."]}, "run_times": ["r²SCAN and HSE06 on the channel's crystal in our DFT code (8 atoms): 59 s on 16 vCPUs (AMD EPYC).", "melt, quench and vibrations of the glass with PET-MAD, 6 runs (99 atoms): 858 to 1,550 s each on 4 vCPUs (AMD EPYC, Intel Xeon).", "r²SCAN relaxation of the glass in our DFT code, 6 runs (99 atoms): 121 to 575 s each on 16 vCPUs (AMD EPYC, Intel Xeon).", "levels of the glass in our DFT code, once with HSE06 and twice with dielectric-dependent PBE0, 6 runs (99 atoms): 457 to 883 s each on 16 vCPUs (AMD EPYC, Intel Xeon).", "melt and quench of the insulator on the channel with PET-MAD, 10 runs (274 atoms): 652 to 1,448 s each on 16 vCPUs (AMD EPYC, Intel Xeon).", "r²SCAN relaxation of the stack in our DFT code, 10 runs (274 atoms): 371 to 1,064 s each on 16 vCPUs (AMD EPYC)."]}